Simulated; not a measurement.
{"formula": "Sc5CoIn2", "space_group": "Pbam", "property": "altermagnetism and spin splitting", "method": {"name": "r²SCAN", "program": "The DFT code and BoltzTraP2 26.3.1", "known_error": "Its classing of a given order agreed with a second analysis for all 137 antiferromagnets in our tests, and r²SCAN overstated the largest splitting by 40% in the one metal that we set against photoemission (Yang et al., arXiv:2405.12575)."}, "notes": ["The remaining notes are on the crystal's structure and ground state.", "r²SCAN puts the magnetic metals Cr, Fe and Co too low in energy beside many of their compounds, so one that has been made can seem unstable, most of all where that element is among its competing phases.", "r²SCAN can give a metal moments that are too large, or that the real one lacks, and can choose the wrong order."], "caution": "Some of these results are doubtful; see the notes after them.", "structure": {"cell": {"a": 6.208, "b": 11.87, "c": 4.664}, "sites": [["Sc", "2a", 0, 0, 0], ["Sc", "4g", 0.1015, 0.2798, 0], ["Sc", "4h", 0.1704, 0.5946, 0.5], ["Co", "2c", 0, 0.5, 0], ["In", "4h", 0.143, 0.8517, 0.5]], "relaxed_in": "r²SCAN", "starting_structure": "a calculated one from the Alexandria database"}, "values": {"is_altermagnet": true, "largest_spin_moment_within_a_sphere_μB": 1.59, "wave_type": "d", "mean_splitting_in_the_top_1_eV_of_filled_states_eV": 0.038, "mean_splitting_in_the_bottom_1_eV_of_empty_states_eV": 0.026, "largest_splitting_in_those_filled_states_eV": 0.258, "largest_spin_polarisation_of_a_current_percent": 12, "is_clearly_below_other_sorts_of_order": false, "best_other_order_less_best_altermagnet_meV_per_magnetic_atom": -0.7}, "ground_state": {"method": "r²SCAN", "program": "dft", "energy_above_hull_meV_per_atom": 69, "magnetic_order": "antiferromagnetic", "kind_of_order_is_decided_in_this_method": false}, "notes_on_the_results": {"notes": ["In the calculated order, spins are parallel out to 6.21 Å, and opposed in all of the Co–Co pairs at 6.70 Å and in none at 7.76 Å. The real crystal's pattern can be another.", "It is an altermagnet, of d-wave type. No translation or inversion takes one spin's atoms to the other's, but a twofold screw rotation does. So the two spins' bands are split, with a sign that changes across two surfaces through Γ. Of the orders that were searched, the best that isn't an altermagnet lies within 4 meV per Co of it, which is too close to rank. That compares the best order of each sort on the structure and k-points of the search's rougher runs, and so leaves out what each gains by relaxing. An order that alternates from cell to cell is no altermagnet. For each of the 7 distinct ways to double the cell, the one that is most like this order was also run, with no atom moved from this order's own relaxed structure. The lowest of those, which alternates across the (110) planes, lies within 4 meV per Co of it, which is too close to rank. The energy that is given for the best other order counts the lowest of the doubled cells too.", "The splittings leave out spin–orbit coupling, and are between each band and the same band of the other spin at its k-point. A mean splitting is over a mesh of 251 k-points that is skewed to keep off the planes where symmetry allows no splitting. The largest splitting found in the top 1 eV of the filled states is 0.26 eV, between −0.98 and −0.72 eV from the Fermi level, at a point near k = (0.29, 0.25, 0.45). Bands are paired in order of energy, which understates a splitting where they cross. By BoltzTraP2, at 300 K and with one relaxation time for both spins, a current is polarised by up to 12%, one way roughly along [2 1 0] and the other way roughly along [2 −1 0]. Here k is in the reciprocal axes of the conventional cell.", "The remaining notes are on the crystal's structure and ground state.", "The magnetic order is undecided, since the lowest states are too close to rank with confidence."]}, "run_times": {"this_property": ["r²SCAN single point with band energies (16 atoms, 252 k-points, bands at 125 k-points, spin-polarised): 2.6 min on 16 vCPUs (Intel Xeon).", "BoltzTraP2, band interpolation and Boltzmann transport for one spin (16 atoms, 11 bands, 174 irreducible k-points): 3 s on 16 vCPUs (AMD EPYC).", "r²SCAN single point, 8 runs (spin-polarised): from 38 s (16 atoms, 128 k-points) to 2.2 min (32 atoms, 64 k-points) on 16 vCPUs (Intel Xeon), summing to 11 min.", "Together these used 3.7 vCPU-hours."]}}